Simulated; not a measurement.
{"formula": "InGaHfF6", "space_group": "C2", "property": "surface energy and band edges", "of": {"face": "(0 2 1)", "terminations": ["half a plane of F, with F at 1.26 Å and HfF2 at 1.88 Å beneath it as cut", "half a plane of F, with F at 0.12 Å and Ga at 0.81 Å beneath it as cut"]}, "method": {"name": "r²SCAN on a slab", "program": "dft"}, "notes": ["The cut leaves half of one plane on each side, and a face that ends in a whole plane can have very different values.", "The cut breaks 3.2 In–F (2.63 to 2.70 Å) and 1.1 Hf–F (1.97 Å) bonds per nm², for the two new faces together.", "The slab's two sides differ, so its energy and stress are their means, and any pair of numbers is in the order of the terminations.", "The slab is bare and stoichiometric. A learned potential (PET-OMat) chose its cut.", "The values leave out spin–orbit coupling.", "The remaining notes are on the crystal's structure and ground state.", "The gap of a halide in r²SCAN is typically 25 to 35% too narrow, by our tests."], "caution": "Some of these results are doubtful; see the notes after them.", "values": {"mean_surface_energy_J_per_m2": null, "ionisation_energy_eV": null, "electron_affinity_eV": null}, "structure": {"cell": {"a": 6.009, "b": 11.808, "c": 5.027, "beta": 87.19}, "sites": [["In", "2a", 0, 0, 0], ["Ga", "2b", 0, 0.348, 0.5], ["Hf", "2b", 0, 0.6941, 0.5], ["F", "4c", 0.1229, 0.5785, 0.2514], ["F", "4c", 0.1261, 0.8201, 0.2625], ["F", "4c", 0.2034, 0.2063, 0.3262]], "relaxed_in": "r²SCAN", "starting_structure": "a calculated one from the Alexandria database", "slab": {"atoms": 90, "thickness_A": 19.1, "surface_cell": {"a": 8.23, "b": 12.08, "gamma": 69.7}}}, "ground_state": {"method": "r²SCAN", "program": "dft", "energy_above_hull_meV_per_atom": 167, "magnetic_order": "none"}, "notes_on_the_results": {"notes": ["As cut, the slab has an electric field inside, from a polar cut or from charge that passes between its sides, and it wasn't relaxed. Another termination of this face needn't have one. Such a field tilts a slab's levels, and makes its energy depend on its thickness. So its figures are unreliable, and none is given as a value.", "The remaining notes are on the crystal's structure and ground state.", "The crystal's relaxation moved far from the starting structure."], "on_the_method": {"known_error": "None applies, since it gives no value."}}, "run_times": {"this_property": ["The learned potential PET-OMat, first guess at the structure, which DFT may not use (9 atoms): 10 s on 4 vCPUs (AMD EPYC).", "The learned potential PET-OMat, screening and relaxations of candidate slabs, 6 runs (at most 128 atoms): from 83 s (1 face) to 8.0 min (14 faces) on 16 vCPUs, summing to 21 min.", "r²SCAN single point, 16 runs: from 16 s (45 atoms, 9 k-points, cell with vacuum) to 13 min (90 atoms, 35 k-points, cell with vacuum) on 16 vCPUs, summing to 27 min.", "r²SCAN single point, 7 runs: from 14 s (9 atoms, 64 k-points) to 43 s (18 atoms, 42 k-points) on 4 vCPUs, summing to 2.5 min.", "r²SCAN relaxation in a fixed cell, 4 runs (cell with vacuum): from 31 s (45 atoms, 4 k-points, 10 steps) to 2.8 min (63 atoms, 4 k-points, 37 steps) on 16 vCPUs, summing to 5.5 min.", "r²SCAN single point with band energies (63 atoms, 9 k-points, bands at 20 k-points, cell with vacuum): 3.1 min on 16 vCPUs (Intel Xeon).", "r²SCAN single point with band energies, 2 runs (9 atoms, bands at 1 k-point): 8 s (36 k-points) and 9 s (45 k-points) on 4 vCPUs (AMD EPYC).", "HSE06 single point with band energies (9 atoms, 36 k-points, bands at 3 k-points): 12 s on 16 vCPUs (AMD EPYC).", "Together these used 15 vCPU-hours.", "These runs were for 9 cuts of its faces together."]}}